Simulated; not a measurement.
{"formula": "CuV2O6", "space_group": "C2/c", "property": "lattice thermal conductivity", "of": {"temperature_K": 300}, "method": {"name": "the phonons' Boltzmann equation with three-phonon, four-phonon and isotope scattering but none by spins, and wave-like tunnelling between branches, on forces from r²SCAN", "program": "The DFT code, and phono3py 4.13, with our own scripts for the force constants, the four-phonon rates and the isotopes' scattering", "known_error": "In our test of r²SCAN near 300 K on 44 crystals that are bonded in three dimensions, it lay typically 13% above single crystals' measured values and 50% above polycrystals', and one in ten was off by a factor of 2. None of those was a metal or a magnet, or held hydrogen. Our first tests had four-phonon rates from the quartic constants alone. With this record's method, on r²SCAN's or r²SCAN+rVV10's forces from the DFT code, 68 crystals' conductivities near 300 K lay a median of 12% above their measured values, and missed them by a factor of 1.3 on average. Most of those have no molecular ion."}, "notes": ["The crystal is taken as perfectly ordered, and any mixing of its elements on one kind of site, as in a solid solution, would usually lower the conductivity, and greatly if their masses differ widely.", "The conductivity is a mean over directions, for the perfect lattice as it is at 0 K, whether or not that survives to this temperature.", "The force constants were fitted to the forces in 78 randomly displaced supercells, with Born charges found by perturbation theory with PBEsol+U, on the crystal as relaxed in that, with a U of 7 eV on Cu and 2.4 eV on V.", "The forces are those of the antiferromagnetic state that was calculated, at 0 K. Heat that the spins carry is left out, and so is their scattering of phonons. That scattering would lower the lattice's part, above all where the spins are disordered. In our test at 300 K, MnF₂, MnO and MnTe, and NiO and Fe₂O₃ with a U, came out at 0.7 to 1.4 times their measured conductivities, but Cr₂O₃ at 3.4 times.", "The strongest bonds set the cubic forces' share, which says little of a loosely held atom.", "The carriers' medians are weighted by the heat that each mode carries, and that of the free path needn't be the product of the other two. These medians follow whichever modes still carry the heat, so more scattering can raise them.", "Branches are counted from the lowest at each wavevector.", "The phonons' mesh has 350 wavevectors, and a listed mode's share of the heat is that of all its equivalent wavevectors together. The modes nearest Γ also stand for the longer waves that the mesh misses, so their shares, and those of the lowest frequencies, depend on the mesh.", "Tunnelling between branches is in the conductivity, and is left out of the shares of the heat and of the medians.", "An element's sites are numbered in the order in which the structure lists them.", "The heat capacity and the diffusivity too are the vibrations' alone.", "Wavevectors q are in the reciprocal axes of the conventional cell.", "The remaining notes are on the crystal's structure and ground state.", "r²SCAN can choose the wrong magnetic order, or give one to a crystal that really has none."], "caution": "Some of these results are doubtful; see the notes after them.", "values": {"conductivity_W_per_m_K": 3.1, "conductivity_by_axis_W_per_m_K": {"a": 3.1, "b": 3.0, "c": 3.8}, "principal_conductivities_W_per_m_K": [2.3, 3.0, 4.1], "isotopically_pure_conductivity_W_per_m_K": 3.1, "conductivity_in_100_nm_grains_W_per_m_K": 2.7, "conductivity_by_axis_within_one_100_nm_grain_W_per_m_K": {"a": 2.8, "b": 2.5, "c": 3.4}, "frequency_below_which_heat_is_carried_in_100_nm_grains_cm-1": {"50%": 110, "90%": 702}, "percent_of_heat_by_the_lowest_three_branches_in_100_nm_grains": 40, "lattice_thermal_diffusivity_mm2_per_s": 1.3, "isochoric_heat_capacity_MJ_per_m3_K": 2.33, "heat_carriers": {"median_free_path_nm": 4.5, "median_speed_km_per_s": 2.4, "median_lifetime_ps": 1.9, "percent_of_heat_capacity_that_carries_half_the_heat": 4.0}, "frequency_below_which_heat_is_carried_cm-1": {"50%": 82, "90%": 689}, "percent_of_heat_by_frequency_cm-1": {"0 to 100": 54, "100 to 200": 21, "200 to 300": 8, "300 to 400": 4, "400 to 500": 1, "500 to 600": 2, "600 to 700": 2, "700 to 800": 7, "over 800": 2}, "percent_of_heat_by_branch": {"1": 19, "2": 19, "3": 10, "4": 4, "5": 2, "6": 1, "7 to 54": 46}, "modes_that_carry_the_most_heat": [{"branch": 3, "at": "q = (0, 1/5, 0)", "equivalent_wavevectors": 2, "frequency_cm-1": 38, "speed_km_per_s": 4.6, "lifetime_ps": 14, "percent_of_heat": 2.2}, {"branch": 2, "at": "q = (1/5, 1/5, 0)", "equivalent_wavevectors": 4, "frequency_cm-1": 30, "speed_km_per_s": 2.9, "lifetime_ps": 21, "percent_of_heat": 2.1}, {"branch": 2, "at": "q = (1/5, 0, 0)", "equivalent_wavevectors": 2, "frequency_cm-1": 25, "speed_km_per_s": 3.5, "lifetime_ps": 24, "percent_of_heat": 1.9}, {"branch": 1, "at": "q = (0, 1/5, 0)", "equivalent_wavevectors": 2, "frequency_cm-1": 19, "speed_km_per_s": 2.4, "lifetime_ps": 44, "percent_of_heat": 1.8}, {"branch": 1, "at": "q = (0, 0, 1/7)", "equivalent_wavevectors": 2, "frequency_cm-1": 20, "speed_km_per_s": 2.7, "lifetime_ps": 33, "percent_of_heat": 1.8}, {"branch": 2, "at": "q = (0, 1/5, 0)", "equivalent_wavevectors": 2, "frequency_cm-1": 29, "speed_km_per_s": 3.5, "lifetime_ps": 18, "percent_of_heat": 1.6}, {"branch": 2, "at": "q = (1/5, 0, −1/7)", "equivalent_wavevectors": 2, "frequency_cm-1": 33, "speed_km_per_s": 3.7, "lifetime_ps": 15, "percent_of_heat": 1.5}, {"branch": 2, "at": "q = (0, 0, 1/7)", "equivalent_wavevectors": 2, "frequency_cm-1": 22, "speed_km_per_s": 2.8, "lifetime_ps": 21, "percent_of_heat": 1.2}], "heat_capacity_weighted_anharmonic_linewidth_percent_of_frequency": 3.0, "cubic_forces_at_classical_thermal_displacements_percent_of_harmonic": 16, "four_phonon_percent_of_heat_carrying_phonons_scattering": 12, "tunnelling_percent_of_conductivity": 16}, "structure": {"cell": {"a": 9.654, "b": 8.592, "c": 5.924, "beta": 107.25}, "sites": [["Cu", "4e", 0, 0.0782, 0.25], ["V", "8f", 0.1986, 0.4095, 0.2288], ["O", "8f", 0.1202, 0.0854, 0.6804], ["O", "8f", 0.1369, 0.4879, 0.9398], ["O", "8f", 0.1433, 0.2269, 0.2258]], "relaxed_in": "r²SCAN", "starting_structure": "a calculated one from the Alexandria database"}, "ground_state": {"method": "r²SCAN", "program": "dft", "energy_above_hull_meV_per_atom": 7, "magnetic_order": "antiferromagnetic"}, "notes_on_the_results": {"notes": ["The isotopes' scattering is by Tamura's formula, with each atom's density of modes from our own sum over 18,518 wavevectors, in place of phono3py's widths.", "The four-phonon rates are our own sum of the golden rule. Beside the quartic constants, their amplitude has the cubic ones in second order, which cancel much of the quartic term where stiff bonds swing.", "Resonances, which the three-phonon rates already count, are subtracted from the four-phonon ones, and a rate that then falls below zero is set to zero.", "The direction of the lowest principal value lies 25° from the normal to b and c.", "The conductivity would be 13% higher without four-phonon scattering, and 2% lower in the relaxation-time approximation.", "Our own correction for the longest sound waves, which phono3py's mesh samples poorly, gives 9% of the conductivity.", "The grains' walls are taken to scatter every phonon. The conductivity in grains includes 0.51 W/(m K) of tunnelling, which was calculated again with the walls' scattering added to the modes' widths. The values by axis within one grain include tunnelling.", "Tunnelling isn't calculated again for the mean values without four-phonon scattering and with one isotope of each element, but is held at 0.51 W/(m K).", "By the fitted force constants, the lowest optical mode at Γ is 65 cm⁻¹, with 57% of its kinetic energy on O (42% on O3), 26% on V and 17% on Cu; and the lowest mode of the waves that double the cell, at the zone-boundary point q = (1, 0, 0), is 13 cm⁻¹, with 56% of its kinetic energy on O (29% on O3 and 21% on O2) and 43% on V. Under 40 cm⁻¹ the fit can be off by tens of cm⁻¹, and can hide a weak instability. A mode can be low because its atoms are heavy, so these shares needn't show which atom is held most loosely.", "In its harmonic spectrum, by frozen waves, a mode at Γ or on the zone's boundary is too soft, beside the calculation's noise, to be sure of its frequency or that it's real.", "The remaining notes are on the crystal's structure and ground state.", "The crystal lies 7 meV per atom above another structure of this formula, one from the Materials Project in space group P-1.", "Without a U, the gap in r²SCAN of a compound with moments on an open d shell can be several times too narrow."]}, "run_times": {"this_property": ["Drawing of randomly displaced supercells: 2 s on 4 vCPUs (Intel Xeon).", "r²SCAN single point, 82 runs (spin-polarised): from 14 s (54 atoms, 12 k-points) to 76 s (90 atoms, 12 k-points) on 16 vCPUs, summing to 51 min.", "PBEsol+U single point, 4 runs (18 atoms, spin-polarised): from 15 s to 22 s (both of those: 30 k-points, light settings) on 4 vCPUs (AMD EPYC), summing to 77 s.", "PBEsol+U single point (18 atoms, 180 k-points, spin-polarised): 24 s on 16 vCPUs (AMD EPYC).", "PBEsol+U search for the lowest filling of the orbitals, 2 runs (18 atoms, 12 k-points, spin-polarised, light settings): 11 to 24 s each on 4 vCPUs (AMD EPYC).", "PBEsol+U relaxation (18 atoms, 48 k-points, spin-polarised, 7 steps): 25 s on 16 vCPUs (AMD EPYC).", "PBEsol+U single point with band energies, 2 runs (18 atoms, 180 k-points, spin-polarised): 32 s (bands at 34 k-points) and 43 s (bands at 90 k-points) on 16 vCPUs (AMD EPYC).", "PBEsol+U DFPT permittivity and Born charges with their ground state (18 atoms, 60 k-points, further k-points of its own for the field's response, spin-polarised): 55 s on 16 vCPUs (AMD EPYC).", "phono3py and our own script, phonon Boltzmann transport with three-phonon scattering and randomly sampled four-phonon processes, after a fit of force constants to given forces (18 atoms, 350 three-phonon q-points): 12 min on 16 vCPUs (AMD EPYC).", "Together these used 18 vCPU-hours."]}}